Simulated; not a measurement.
{"formula": "NaNp5S8", "space_group": "I-4", "property": "Bader charges", "method": {"name": "r²SCAN, with Bader's analysis of the density", "program": "our DFT code", "known_error": "In our tests on over 100 crystals, our DFT code's and VASP's mean charges of an element differed by 0.01 e in the median, and by about 0.3 e at most, in perchlorates, where our DFT code's match a calculation with all the electrons."}, "notes": ["A Bader charge is not an oxidation state: in a salt it's usually smaller, and in an alloy it also counts how the atoms share the space.", "Our own script averages the atoms' charges, and gives any maximum of the density on a bond between two like atoms of a non-metal or metalloid to those atoms.", "The values leave out spin–orbit coupling.", "The remaining notes are on the crystal's structure and ground state.", "A partly filled 5f shell has several states in r²SCAN, and a calculation can end in one that is up to 0.1 eV per atom above the lowest, with another gap and another ranking of the magnetic orders.", "The ground state's moments on neptunium are the spins alone, without the orbital moments that spin–orbit coupling brings. The real moments on neptunium, and their order, may be quite different, or they may vanish.", "r²SCAN puts the filled 5f levels of neptunium too high and the empty ones too low, so the real gap may be much wider than r²SCAN's.", "With spin–orbit coupling a gap in r²SCAN is usually too narrow, so it needn't be nearer the real one than the gap without.", "r²SCAN can choose the wrong magnetic order, or give one to a crystal that really has none."], "caution": "The crystal's structure or ground state is in some doubt; see the notes after the results.", "values": {"mean_charges_e": {"Na": 0.87, "Np": 1.86, "S": -1.27}, "mean_basin_volumes_Å3": {"Na": 9.0, "Np": 20.1, "S": 25.0}}, "structure": {"cell": {"a": 8.524, "c": 8.527}, "sites": [["Na", "2a", 0, 0, 0], ["Np", "2c", 0, 0.5, 0.25], ["Np", "8g", 0.1324, 0.252, 0.6281], ["S", "8g", 0.0748, 0.3284, 0.9494], ["S", "8g", 0.0759, 0.1802, 0.3095]], "relaxed_in": "r²SCAN", "starting_structure": "a calculated one from the Alexandria database"}, "ground_state": {"method": "r²SCAN", "program": "our DFT code", "energy_above_hull_meV_per_atom": 11, "magnetic_order": "antiferromagnetic"}, "notes_on_the_results": {"notes": ["The remaining notes are on the crystal's structure and ground state.", "In its magnetic order, a distortion shifts atoms by up to 0.03 Å, which is averaged out in the structure that is given.", "The ground state's band edges weren't searched for again with spin–orbit coupling, so its gap with that may be too wide."]}, "run_times": {"this_property": ["Our DFT code, r²SCAN single point with Bader charges (28 atoms, 60 k-points, spin-polarised): 13 min on 16 vCPUs (Intel Xeon)."]}}